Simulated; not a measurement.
{"formula": "AgAl(SO4)2", "space_group": "C2/m", "property": "lattice thermal conductivity", "of": {"temperature_K": 300}, "method": {"name": "harmonic phonons by finite displacements in r²SCAN", "program": "Our DFT code for the forces and phonopy 4.13 for the interpolation, with our own scripts for the force constants and sums", "known_error": "In our tests of r²SCAN, 11 of 136 crystals with a measured structure had an imaginary mode, and in 7 crystals whose lowest mode was at 20i to 73i cm⁻¹, VASP's lay within 9 cm⁻¹ of it."}, "notes": ["Wavevectors q are in the reciprocal axes of the conventional cell.", "The remaining notes are on the crystal's structure and ground state.", "r²SCAN puts Cu's and Ag's filled d levels too high, so such a compound's gap is typically 0.8 to 1.5 eV too narrow, and can close."], "values": {"conductivity_W_per_m_K": null}, "structure": {"cell": {"a": 7.917, "b": 5.048, "c": 7.249, "beta": 88.93}, "sites": [["Ag", "2a", 0, 0, 0], ["Al", "2c", 0, 0, 0.5], ["S", "4i", 0.3564, 0, 0.29], ["O", "4i", 0.2275, 0, 0.4394], ["O", "4i", 0.2888, 0, 0.1065], ["O", "8j", 0.0347, 0.2613, 0.6851]], "relaxed_in": "r²SCAN", "starting_structure": "a calculated one, made by putting other elements into a structure from the Materials Project or the Crystallography Open Database and relaxing it with the learned potential PET-OMat"}, "ground_state": {"method": "r²SCAN", "program": "our DFT code", "energy_above_hull_meV_per_atom": 5, "magnetic_order": "none"}, "notes_on_the_results": {"notes": ["No conductivity was calculated, since the Boltzmann equation needs every phonon to be real.", "There are imaginary modes at 3 of the 6 wavevectors that were calculated. The lowest calculated mode is 42i cm⁻¹ at the zone-boundary point q = (1, 0, 0). It has 98% of its kinetic energy on O. O moves furthest. So the crystal would distort at 0 K, unless zero-point motion prevents it. Heat can make such a structure stable, which harmonic phonons can't show."]}, "run_times": {"this_property": ["Our DFT code, r²SCAN single point, 27 runs (12 atoms, 128 k-points): 12 to 22 s each on 4 vCPUs (AMD EPYC), summing to 8.2 min.", "Our DFT code, r²SCAN single point, 74 runs (24 atoms, 64 k-points): 6 to 18 s each on 16 vCPUs, summing to 14 min.", "Our DFT code, r²SCAN DFPT permittivity and Born charges with their ground state (12 atoms, 60 k-points, further k-points of its own for the field's response): 10 s on 16 vCPUs (AMD EPYC).", "phonopy, phonon spectrum and thermal properties from given force constants (12 atoms): 4 s on 4 vCPUs (AMD EPYC).", "phonopy, phonon density of states from given force constants (12 atoms): 2 s on 4 vCPUs (AMD EPYC).", "Together these used 4.4 vCPU-hours."]}}